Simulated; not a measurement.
{"series": "Interstitial F at the dislocations of AlAs", "what_changes": "the dislocation", "about": "These values are gathered from the members' own records, and the series may have further members that aren't given here. A pair of members is compared in the methods that have both. The methods disagree on it if two put it in opposite orders, each by more than any stated margin, and it's otherwise too close to tell if one is within that margin. Signs are counted likewise. A percentage is null where the mean size is within the margin. Agreement between methods doesn't show that they're right.", "quantities": [{"quantity": "the binding energy at the best place found, with the Fermi level at mid-gap unless a note says otherwise, in eV (positive for attraction)", "methods_and_checks": ["Plane-wave PAW DFT, on periodic arrays of dislocations 1 to 4 nm apart. r²SCAN relaxed the structures, and the other methods are single points. This kind of calculation missed its small check against measurements. In Si, r²SCAN binds neutral O 44% and neutral B 90% more strongly than measured, and neutral Au 53% more weakly, though measurements average over sites. A weaker check of sites, mostly against images of nitride alloys, passed with 9 of 10: in eight cases in GaN, AlN and diamond (four from one experiment) r²SCAN puts the solute on the observed side of the core, as its size alone would, and in GaN it picks the dislocation that gathers more Al, but not the one that gathers more Mg. Binding energies in other hosts, and the charge levels, are unchecked."], "members": [{"member": "90° Shockley partial (Al core; double period)", "note": "Its charge is +1 at the core and −1 in the perfect crystal. Its record lists doubts.", "r²SCAN": 2.34, "HSE06": 2.49, "dielectric-dependent r²SCAN hybrid": 2.53}, {"member": "90° Shockley partial (As core; double period)", "note": "Its charge is −1 at the core and −1 in the perfect crystal. Its record lists doubts.", "r²SCAN": 1.08, "HSE06": 1.09, "dielectric-dependent r²SCAN hybrid": 1.11}, {"member": "30° Shockley partial (Al core)", "note": "Its charge is +1 at the core and −1 in the perfect crystal. Its record lists doubts.", "r²SCAN": 2.25, "HSE06": 2.36, "dielectric-dependent r²SCAN hybrid": 2.42}, {"member": "30° Shockley partial (As core)", "note": "Its charge is −1 at the core and −1 in the perfect crystal. Its record lists doubts.", "r²SCAN": 1.14, "HSE06": 1.12, "dielectric-dependent r²SCAN hybrid": 1.15}, {"member": "perfect 60° dislocation (Al core)", "note": "Its charge is 0 at the core and −1 in the perfect crystal.", "r²SCAN": 1.88, "HSE06": 1.91, "dielectric-dependent r²SCAN hybrid": 1.98}, {"member": "perfect 60° dislocation (As core)", "note": "Its charge is +1 at the core and −1 in the perfect crystal. Its record lists doubts.", "r²SCAN": 1.25, "HSE06": 1.47, "dielectric-dependent r²SCAN hybrid": 1.38}], "agreement": {"margin": 0.03, "all methods": {"on_each_member's_sign": {"agree": 6, "disagree": 0}, "on_each_pair's_order": {"agree": 14, "disagree": 0, "too_close_to_tell": 1}}, "HSE06 against r²SCAN": {"on_each_member's_sign": {"agree": 6, "disagree": 0}, "on_each_pair's_order": {"agree": 14, "disagree": 0, "too_close_to_tell": 1}, "mean_difference": 0.0833, "mean_absolute_difference_as_percent_of_the_mean_size": 5.4, "mean_absolute_difference_in_changes_between_members_as_percent_of_their_mean_size": 16.6}, "dielectric-dependent r²SCAN hybrid against r²SCAN": {"on_each_member's_sign": {"agree": 6, "disagree": 0}, "on_each_pair's_order": {"agree": 15, "disagree": 0}, "mean_difference": 0.105, "mean_absolute_difference_as_percent_of_the_mean_size": 6.3, "mean_absolute_difference_in_changes_between_members_as_percent_of_their_mean_size": 13.2}}}]}